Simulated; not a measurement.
{"formula": "Cs2NaCo(CN)6", "space_group": "P2_1/c", "property": "infrared spectrum", "method": {"name": "r²SCAN, from the harmonic vibrations at Γ and the Born charges", "program": "dft", "known_error": "In our tests of r²SCAN on 200 measured infrared and Raman lines of 41 crystals, half of the frequencies were within 1.6% and nine in ten within 7%, soft ones worst, but no intensity was compared with a measurement."}, "notes": ["By symmetry, the optical modes are 21Ag + 21Bg, seen in Raman spectra alone; and 26Au + 25Bu, seen in infrared spectra alone.", "Only a few kinds of bond are examined in naming a mode's motion, so it may also stretch others.", "The lines are at their harmonic, transverse frequencies. Stability away from Γ wasn't calculated. Intensities are areas, averaged over directions and for a mole of the formula as it's written. A relative one has the largest as 100, and is null where symmetry forbids the line. Brackets give the direction of the field that is absorbed. Only the main shares of the kinetic energy are given.", "The remaining notes are on the crystal's structure and ground state.", "The gap in r²SCAN is typically 20 to 30% too narrow, by our tests.", "r²SCAN puts the magnetic metals Cr, Fe and Co too low in energy beside many of their compounds, so this crystal's energy above the hull may be too high."], "caution": "Some of these results are doubtful; see the notes after them.", "values": {"infrared_active_lines": 51, "strongest_line_cm-1": 2181, "its_intensity_km_per_mol": 317, "total_intensity_km_per_mol": 1777, "highest_polar_longitudinal_frequency_cm-1": 2186, "lines": [{"frequency_cm-1": 33, "symmetry": "Au (∥ b)", "relative_intensity": 0, "raman_active": false, "kinetic_energy": "Cs 81%"}, {"frequency_cm-1": 35, "symmetry": "Ag", "relative_intensity": null, "raman_active": true, "kinetic_energy": "Cs 97%"}, {"frequency_cm-1": 37, "symmetry": "Bg", "relative_intensity": null, "raman_active": true, "kinetic_energy": "Cs 97%"}, {"frequency_cm-1": 42, "symmetry": "Bu (⊥ b)", "relative_intensity": 2, "raman_active": false, "kinetic_energy": "Cs 78%"}, {"frequency_cm-1": 42, "symmetry": "Au (∥ b)", "relative_intensity": 1, "raman_active": false, "kinetic_energy": "Cs 91%"}, {"frequency_cm-1": 43, "symmetry": "Ag", "relative_intensity": null, "raman_active": true, "kinetic_energy": "Cs 65%, N 27%"}, {"frequency_cm-1": 46, "symmetry": "Ag", "relative_intensity": null, "raman_active": true, "kinetic_energy": "Cs 91%"}, {"frequency_cm-1": 49, "symmetry": "Bg", "relative_intensity": null, "raman_active": true, "kinetic_energy": "Cs 90%"}, {"frequency_cm-1": 54, "symmetry": "Bg", "relative_intensity": null, "raman_active": true, "kinetic_energy": "Cs 90%"}, {"frequency_cm-1": 56, "symmetry": "Bu (⊥ b)", "relative_intensity": 11, "raman_active": false, "kinetic_energy": "Cs 37%, N 24%, C 18%"}, {"frequency_cm-1": 58, "symmetry": "Ag", "relative_intensity": null, "raman_active": true, "kinetic_energy": "N 44%, Cs 42%"}, {"frequency_cm-1": 61, "symmetry": "Au (∥ b)", "relative_intensity": 1, "raman_active": false, "kinetic_energy": "N 27%, C 24%, Co 23%"}, {"frequency_cm-1": 62, "symmetry": "Bu (⊥ b)", "relative_intensity": 13, "raman_active": false, "kinetic_energy": "Cs 47%, N 18%, C 16%"}, {"frequency_cm-1": 62, "symmetry": "Bg", "relative_intensity": null, "raman_active": true, "kinetic_energy": "N 72%, C 22%", "motion": "shifts CN groups"}, {"frequency_cm-1": 66, "symmetry": "Au (∥ b)", "relative_intensity": 12, "raman_active": false, "kinetic_energy": "Cs 52%, N 16%"}, {"frequency_cm-1": 66, "symmetry": "Bu (⊥ b)", "relative_intensity": 5, "raman_active": false, "kinetic_energy": "Cs 25%, Co 22%, N 22%"}, {"frequency_cm-1": 68, "symmetry": "Bg", "relative_intensity": null, "raman_active": true, "kinetic_energy": "N 72%, C 20%", "motion": "shifts CN groups"}, {"frequency_cm-1": 81, "symmetry": "Au (∥ b)", "relative_intensity": 0, "raman_active": false, "kinetic_energy": "Co 39%, C 30%, N 20%"}, {"frequency_cm-1": 99, "symmetry": "Ag", "relative_intensity": null, "raman_active": true, "kinetic_energy": "N 74%, C 25%", "motion": "shifts CN groups"}, {"frequency_cm-1": 110, "symmetry": "Bu (⊥ b)", "relative_intensity": 0, "raman_active": false, "kinetic_energy": "N 76%", "motion": "shifts CN groups"}, {"frequency_cm-1": 110, "symmetry": "Au (∥ b)", "relative_intensity": 0, "raman_active": false, "kinetic_energy": "N 77%", "motion": "shifts CN groups"}, {"frequency_cm-1": 110, "symmetry": "Ag", "relative_intensity": null, "raman_active": true, "kinetic_energy": "N 82%, C 17%", "motion": "shifts CN groups"}, {"frequency_cm-1": 115, "symmetry": "Bu (⊥ b)", "relative_intensity": 0, "raman_active": false, "kinetic_energy": "N 82%", "motion": "shifts CN groups"}, {"frequency_cm-1": 116, "symmetry": "Au (∥ b)", "relative_intensity": 0, "raman_active": false, "kinetic_energy": "N 81%", "motion": "shifts CN groups"}, {"frequency_cm-1": 117, "symmetry": "Bg", "relative_intensity": null, "raman_active": true, "kinetic_energy": "N 70%, C 26%", "motion": "shifts CN groups"}, {"frequency_cm-1": 120, "symmetry": "Ag", "relative_intensity": null, "raman_active": true, "kinetic_energy": "N 78%, C 19%", "motion": "shifts CN groups"}, {"frequency_cm-1": 127, "symmetry": "Au (∥ b)", "relative_intensity": 0, "raman_active": false, "kinetic_energy": "N 81%", "motion": "shifts CN groups"}, {"frequency_cm-1": 135, "symmetry": "Bu (⊥ b)", "relative_intensity": 1, "raman_active": false, "kinetic_energy": "N 77%", "motion": "shifts CN groups"}, {"frequency_cm-1": 135, "symmetry": "Au (∥ b)", "relative_intensity": 0, "raman_active": false, "kinetic_energy": "N 70%", "motion": "shifts CN groups"}, {"frequency_cm-1": 136, "symmetry": "Bg", "relative_intensity": null, "raman_active": true, "kinetic_energy": "N 85%", "motion": "shifts CN groups"}, {"frequency_cm-1": 144, "symmetry": "Au (∥ b)", "relative_intensity": 0, "raman_active": false, "kinetic_energy": "N 67%, Na 17%", "motion": "shifts CN groups"}, {"frequency_cm-1": 153, "symmetry": "Bu (⊥ b)", "relative_intensity": 5, "raman_active": false, "kinetic_energy": "N 74%", "motion": "shifts CN groups"}, {"frequency_cm-1": 156, "symmetry": "Bu (⊥ b)", "relative_intensity": 16, "raman_active": false, "kinetic_energy": "N 66%"}, {"frequency_cm-1": 158, "symmetry": "Ag", "relative_intensity": null, "raman_active": true, "kinetic_energy": "N 90%", "motion": "shifts CN groups"}, {"frequency_cm-1": 159, "symmetry": "Bg", "relative_intensity": null, "raman_active": true, "kinetic_energy": "N 90%", "motion": "shifts CN groups"}, {"frequency_cm-1": 160, "symmetry": "Ag", "relative_intensity": null, "raman_active": true, "kinetic_energy": "N 90%", "motion": "shifts CN groups"}, {"frequency_cm-1": 161, "symmetry": "Bu (⊥ b)", "relative_intensity": 9, "raman_active": false, "kinetic_energy": "N 73%", "motion": "shifts CN groups"}, {"frequency_cm-1": 167, "symmetry": "Au (∥ b)", "relative_intensity": 17, "raman_active": false, "kinetic_energy": "N 79%", "motion": "shifts CN groups"}, {"frequency_cm-1": 170, "symmetry": "Bg", "relative_intensity": null, "raman_active": true, "kinetic_energy": "N 90%", "motion": "shifts CN groups"}, {"frequency_cm-1": 193, "symmetry": "Au (∥ b)", "relative_intensity": 22, "raman_active": false, "kinetic_energy": "Na 78%"}, {"frequency_cm-1": 194, "symmetry": "Bu (⊥ b)", "relative_intensity": 29, "raman_active": false, "kinetic_energy": "Na 71%, N 20%"}, {"frequency_cm-1": 198, "symmetry": "Bu (⊥ b)", "relative_intensity": 4, "raman_active": false, "kinetic_energy": "Na 74%, N 16%"}, {"frequency_cm-1": 198, "symmetry": "Au (∥ b)", "relative_intensity": 6, "raman_active": false, "kinetic_energy": "Na 72%, N 18%"}, {"frequency_cm-1": 207, "symmetry": "Bu (⊥ b)", "relative_intensity": 26, "raman_active": false, "kinetic_energy": "Na 80%"}, {"frequency_cm-1": 221, "symmetry": "Au (∥ b)", "relative_intensity": 0, "raman_active": false, "kinetic_energy": "Na 70%, N 21%"}, {"frequency_cm-1": 346, "symmetry": "Ag", "relative_intensity": null, "raman_active": true, "kinetic_energy": "C 77%, N 23%", "motion": "turns CN groups"}, {"frequency_cm-1": 347, "symmetry": "Bg", "relative_intensity": null, "raman_active": true, "kinetic_energy": "C 75%, N 25%", "motion": "turns CN groups"}, {"frequency_cm-1": 348, "symmetry": "Ag", "relative_intensity": null, "raman_active": true, "kinetic_energy": "C 73%, N 27%", "motion": "turns CN groups"}, {"frequency_cm-1": 348, "symmetry": "Bg", "relative_intensity": null, "raman_active": true, "kinetic_energy": "C 76%, N 24%", "motion": "turns CN groups"}, {"frequency_cm-1": 351, "symmetry": "Bg", "relative_intensity": null, "raman_active": true, "kinetic_energy": "C 73%, N 27%", "motion": "turns CN groups"}, {"frequency_cm-1": 353, "symmetry": "Ag", "relative_intensity": null, "raman_active": true, "kinetic_energy": "C 73%, N 27%", "motion": "turns CN groups"}, {"frequency_cm-1": 428, "symmetry": "Ag", "relative_intensity": null, "raman_active": true, "kinetic_energy": "N 57%, C 43%", "motion": "shifts CN groups"}, {"frequency_cm-1": 428, "symmetry": "Bg", "relative_intensity": null, "raman_active": true, "kinetic_energy": "N 57%, C 43%", "motion": "shifts CN groups"}, {"frequency_cm-1": 430, "symmetry": "Ag", "relative_intensity": null, "raman_active": true, "kinetic_energy": "N 57%, C 43%", "motion": "shifts CN groups"}, {"frequency_cm-1": 431, "symmetry": "Bg", "relative_intensity": null, "raman_active": true, "kinetic_energy": "N 57%, C 43%", "motion": "shifts CN groups"}, {"frequency_cm-1": 434, "symmetry": "Bg", "relative_intensity": null, "raman_active": true, "kinetic_energy": "N 57%, C 43%", "motion": "shifts CN groups"}, {"frequency_cm-1": 435, "symmetry": "Bu (⊥ b)", "relative_intensity": 11, "raman_active": false, "kinetic_energy": "C 54%, N 34%", "motion": "shifts CN groups"}, {"frequency_cm-1": 436, "symmetry": "Au (∥ b)", "relative_intensity": 10, "raman_active": false, "kinetic_energy": "C 54%, N 34%", "motion": "shifts CN groups"}, {"frequency_cm-1": 436, "symmetry": "Ag", "relative_intensity": null, "raman_active": true, "kinetic_energy": "N 57%, C 43%", "motion": "shifts CN groups"}, {"frequency_cm-1": 437, "symmetry": "Au (∥ b)", "relative_intensity": 7, "raman_active": false, "kinetic_energy": "C 53%, N 34%", "motion": "shifts CN groups"}, {"frequency_cm-1": 438, "symmetry": "Bu (⊥ b)", "relative_intensity": 6, "raman_active": false, "kinetic_energy": "C 53%, N 34%", "motion": "shifts CN groups"}, {"frequency_cm-1": 440, "symmetry": "Bu (⊥ b)", "relative_intensity": 16, "raman_active": false, "kinetic_energy": "C 54%, N 34%", "motion": "shifts CN groups"}, {"frequency_cm-1": 442, "symmetry": "Au (∥ b)", "relative_intensity": 0, "raman_active": false, "kinetic_energy": "C 53%, N 35%", "motion": "shifts CN groups"}, {"frequency_cm-1": 465, "symmetry": "Bu (⊥ b)", "relative_intensity": 0, "raman_active": false, "kinetic_energy": "C 88%", "motion": "turns CN groups"}, {"frequency_cm-1": 465, "symmetry": "Au (∥ b)", "relative_intensity": 0, "raman_active": false, "kinetic_energy": "C 87%", "motion": "turns CN groups"}, {"frequency_cm-1": 466, "symmetry": "Au (∥ b)", "relative_intensity": 0, "raman_active": false, "kinetic_energy": "C 87%", "motion": "turns CN groups"}, {"frequency_cm-1": 466, "symmetry": "Bu (⊥ b)", "relative_intensity": 0, "raman_active": false, "kinetic_energy": "C 87%", "motion": "turns CN groups"}, {"frequency_cm-1": 468, "symmetry": "Au (∥ b)", "relative_intensity": 0, "raman_active": false, "kinetic_energy": "C 88%", "motion": "turns CN groups"}, {"frequency_cm-1": 468, "symmetry": "Bu (⊥ b)", "relative_intensity": 0, "raman_active": false, "kinetic_energy": "C 87%", "motion": "turns CN groups"}, {"frequency_cm-1": 508, "symmetry": "Ag", "relative_intensity": null, "raman_active": true, "kinetic_energy": "C 91%", "motion": "turns CN groups"}, {"frequency_cm-1": 508, "symmetry": "Bg", "relative_intensity": null, "raman_active": true, "kinetic_energy": "C 90%", "motion": "turns CN groups"}, {"frequency_cm-1": 510, "symmetry": "Ag", "relative_intensity": null, "raman_active": true, "kinetic_energy": "C 91%", "motion": "turns CN groups"}, {"frequency_cm-1": 510, "symmetry": "Bg", "relative_intensity": null, "raman_active": true, "kinetic_energy": "C 91%", "motion": "turns CN groups"}, {"frequency_cm-1": 511, "symmetry": "Ag", "relative_intensity": null, "raman_active": true, "kinetic_energy": "C 91%", "motion": "turns CN groups"}, {"frequency_cm-1": 512, "symmetry": "Bg", "relative_intensity": null, "raman_active": true, "kinetic_energy": "C 91%", "motion": "turns CN groups"}, {"frequency_cm-1": 586, "symmetry": "Au (∥ b)", "relative_intensity": 7, "raman_active": false, "kinetic_energy": "C 50%, Co 41%"}, {"frequency_cm-1": 586, "symmetry": "Bu (⊥ b)", "relative_intensity": 4, "raman_active": false, "kinetic_energy": "C 50%, Co 41%"}, {"frequency_cm-1": 588, "symmetry": "Bu (⊥ b)", "relative_intensity": 8, "raman_active": false, "kinetic_energy": "C 49%, Co 42%"}, {"frequency_cm-1": 588, "symmetry": "Au (∥ b)", "relative_intensity": 1, "raman_active": false, "kinetic_energy": "C 50%, Co 41%"}, {"frequency_cm-1": 588, "symmetry": "Bu (⊥ b)", "relative_intensity": 6, "raman_active": false, "kinetic_energy": "C 50%, Co 41%"}, {"frequency_cm-1": 590, "symmetry": "Au (∥ b)", "relative_intensity": 0, "raman_active": false, "kinetic_energy": "C 49%, Co 41%"}, {"frequency_cm-1": 2178, "symmetry": "Bu (⊥ b)", "relative_intensity": 84, "raman_active": false, "kinetic_energy": "C 56%, N 44%", "motion": "stretches C–N"}, {"frequency_cm-1": 2178, "symmetry": "Au (∥ b)", "relative_intensity": 100, "raman_active": false, "kinetic_energy": "C 56%, N 44%", "motion": "stretches C–N"}, {"frequency_cm-1": 2179, "symmetry": "Bu (⊥ b)", "relative_intensity": 18, "raman_active": false, "kinetic_energy": "C 56%, N 44%", "motion": "stretches C–N"}, {"frequency_cm-1": 2179, "symmetry": "Au (∥ b)", "relative_intensity": 0, "raman_active": false, "kinetic_energy": "C 56%, N 44%", "motion": "stretches C–N"}, {"frequency_cm-1": 2181, "symmetry": "Bu (⊥ b)", "relative_intensity": 100, "raman_active": false, "kinetic_energy": "C 56%, N 44%", "motion": "stretches C–N"}, {"frequency_cm-1": 2183, "symmetry": "Au (∥ b)", "relative_intensity": 0, "raman_active": false, "kinetic_energy": "C 56%, N 44%", "motion": "stretches C–N"}, {"frequency_cm-1": 2189, "symmetry": "Ag", "relative_intensity": null, "raman_active": true, "kinetic_energy": "C 57%, N 43%", "motion": "stretches C–N"}, {"frequency_cm-1": 2190, "symmetry": "Bg", "relative_intensity": null, "raman_active": true, "kinetic_energy": "C 57%, N 43%", "motion": "stretches C–N"}, {"frequency_cm-1": 2191, "symmetry": "Ag", "relative_intensity": null, "raman_active": true, "kinetic_energy": "C 57%, N 43%", "motion": "stretches C–N"}, {"frequency_cm-1": 2194, "symmetry": "Bg", "relative_intensity": null, "raman_active": true, "kinetic_energy": "C 57%, N 43%", "motion": "stretches C–N"}, {"frequency_cm-1": 2215, "symmetry": "Ag", "relative_intensity": null, "raman_active": true, "kinetic_energy": "C 57%, N 43%", "motion": "stretches C–N"}, {"frequency_cm-1": 2215, "symmetry": "Bg", "relative_intensity": null, "raman_active": true, "kinetic_energy": "C 57%, N 43%", "motion": "stretches C–N"}]}, "structure": {"cell": {"a": 7.474, "b": 7.702, "c": 13.078, "beta": 124.71}, "sites": [["Cs", "4e", 0.2366, 0.0492, 0.75], ["Na", "2a", 0, 0, 0], ["Co", "2d", 0.5, 0, 0.5], ["C", "4e", 0.2778, 0.1418, 0.479], ["C", "4e", 0.3338, 0.6976, 0.9757], ["C", "4e", 0.3737, 0.0084, 0.3288], ["N", "4e", 0.1388, 0.2295, 0.465], ["N", "4e", 0.2299, 0.6796, 0.4593], ["N", "4e", 0.2956, 0.0158, 0.2225]], "relaxed_in": "r²SCAN", "starting_structure": "a calculated one from the Materials Project"}, "ground_state": {"method": "r²SCAN", "program": "dft", "energy_above_hull_meV_per_atom": 27, "magnetic_order": "none"}, "notes_on_the_results": {"notes": ["The second strongest line, at 2178 cm⁻¹, is 100% as strong as the strongest, so a small error could make them change places.", "The Born charges, as means over directions and each element's atoms, are 1.26 for Cs, 1.33 for Na, −0.84 for Co, 0.39 for C and −0.89 for N. A line's dipole needn't follow from the mean Born charges, since their principal values run from 0.17 to 0.81 for C and from −1.34 to −0.64 for N."]}, "run_times": {"this_property": ["r²SCAN DFPT Γ-point phonons, permittivity and Born charges with their ground state (32 atoms, 18 k-points, further k-points of its own for the field's response): 2.4 min on 16 vCPUs (Intel Xeon)."]}}